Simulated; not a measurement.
{"formula": "NaV5S8", "space_group": "Cm", "property": "band gap", "method": {"name": "HSE06, without phonons or spin–orbit coupling", "program": "dft", "known_error": "In our tests on 44 magnetic insulators of 3d metals, HSE06 missed the measured gap, mostly an edge of absorption, by 0.7 eV on average, and was usually too wide."}, "notes": ["HSE06 can open a false gap in a magnetic chalcogenide, pnictide or intermetallic compound of V, Cr, Fe, Co or Ni that is really a metal, or make a real gap far too wide: in one of our tests three times the measured one.", "Coordinates of k are in the reciprocal axes of the conventional cell.", "The remaining notes are on the crystal's structure and ground state.", "r²SCAN can choose the wrong magnetic order, or give one to a crystal that really has none."], "caution": "Some of these results are doubtful; see the notes after them.", "structure": {"cell": {"a": 17.712, "b": 3.488, "c": 8.46, "beta": 106.18}, "sites": [["Na", "2a", 0, 0, 0], ["V", "2a", 0.1349, 0, 0.4676], ["V", "2a", 0.191, 0, 0.8474], ["V", "2a", 0.4748, 0, 0.5054], ["V", "2a", 0.7689, 0, 0.1481], ["V", "2a", 0.8336, 0, 0.528], ["S", "2a", 0.0576, 0, 0.6551], ["S", "2a", 0.2455, 0, 0.344], ["S", "2a", 0.3176, 0, 0.0107], ["S", "2a", 0.4026, 0, 0.7015], ["S", "2a", 0.5593, 0, 0.3074], ["S", "2a", 0.6418, 0, 0.9858], ["S", "2a", 0.7206, 0, 0.656], ["S", "2a", 0.9045, 0, 0.3372]], "relaxed_in": "r²SCAN", "starting_structure": "a calculated one from the Alexandria database"}, "values": {"band_gap_eV": 1.28, "gap_type": "direct", "valence_top_at": "zone-boundary point k = (1, 0, 0)", "conduction_bottom_at": "zone-boundary point k = (1, 0, 0)", "least_direct_gap_eV": 1.28}, "ground_state": {"method": "r²SCAN", "program": "dft", "energy_above_hull_meV_per_atom": 14, "band_gap_eV": 0.33, "magnetic_order": "ferrimagnetic"}, "notes_on_the_results": {"notes": ["Both edges belong to the majority spin.", "HSE06's state is the lower of two that were found with the d or f orbitals filled differently, by 7 meV per atom.", "The remaining notes are on the crystal's structure and ground state.", "The crystal's relaxation began in space group C2/m with 14 atoms in the primitive cell, and didn't keep that symmetry.", "Against the structure on which the magnetic orders were first compared, the lowest one's relaxation strains the crystal by up to 1.5% and shifts atoms by up to 0.32 Å."]}, "run_times": {"this_property": ["HSE06 single point with band energies, 2 runs (14 atoms, 36 k-points, bands at 7 k-points, spin-polarised): 70 s to 2.2 min each on 16 vCPUs (Intel Xeon).", "PBEsol+U single point, 7 runs (14 atoms, 15 k-points, spin-polarised): 11 to 66 s each on 4 vCPUs, summing to 3.9 min.", "PBEsol+U search for the lowest filling of the orbitals (14 atoms, 15 k-points, spin-polarised, light settings): 2.9 min on 4 vCPUs (Intel Xeon).", "PBEsol+U single point (14 atoms, 15 k-points, spin-polarised): 6 s on 4 vCPUs (AMD EPYC).", "Together these used 82 vCPU-minutes."]}}